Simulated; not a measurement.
{"formula": "RbBaSiO3(OH)", "space_group": "P2_1", "property": "spin–orbit splittings at the band edges", "method": {"name": "r²SCAN with spin–orbit coupling", "program": "dft", "known_error": "In our tests on 11 semiconductors with no atom heavier than tellurium, r²SCAN's split-off energies were typically 5% under the measured ones (in Carrier and Wei, arXiv:cond-mat/0403409), while its gaps are usually too narrow, and its spin splittings have had only one test against measurement (Sakano et al., arXiv:1205.3005)."}, "notes": ["The bands, and so the gap, were made self-consistent with spin–orbit coupling, with no atom moved.", "The remaining notes are on the crystal's structure and ground state.", "The gap in r²SCAN is typically 20 to 30% too narrow, by our tests."], "values": {"r²SCAN_gap_without_the_coupling_eV": 4.53, "r²SCAN_gap_with_the_coupling_eV": 4.54, "valence_top_at": "Γ", "conduction_bottom_at": "Γ", "valence_spin_splitting_meV": 0, "valence_spin_splitting_coefficient_α_eV_Å": "under 0.05", "conduction_spin_splitting_meV": 0, "conduction_spin_splitting_coefficient_α_eV_Å": "under 0.05"}, "structure": {"cell": {"a": 5.906, "b": 8.149, "c": 5.964, "beta": 117.98}, "sites": [["Rb", "2a", 0.1346, 0, 0.2888], ["Ba", "2a", 0.4839, 0.2553, 0.9937], ["H", "2a", 0.0153, 0.2835, 0.4504], ["Si", "2a", 0.1947, 0.5182, 0.3779], ["O", "2a", 0.0078, 0.1694, 0.6921], ["O", "2a", 0.0095, 0.3438, 0.3023], ["O", "2a", 0.3464, 0.5141, 0.2118], ["O", "2a", 0.3822, 0.5079, 0.6818]], "relaxed_in": "r²SCAN", "starting_structure": "a calculated one from the Materials Project"}, "ground_state": {"method": "r²SCAN", "program": "dft", "energy_above_hull_meV_per_atom": 26, "magnetic_order": "none"}, "notes_on_the_results": {"notes": ["Without the coupling, neither edge is a threefold level that lies clear of the other bands, so no split-off energy is given.", "Spins at the valence edge: the band's two branches lie within 1 meV of each other. Near Γ they have no splitting that is linear in k, or one with a coefficient under 0.05 eV Å. The fit gives about 0.027, which is too small to be resolved here.", "Spins at the conduction edge: the band's two branches lie within 1 meV of each other. Near Γ they have no splitting that is linear in k, or one with a coefficient under 0.05 eV Å."]}, "run_times": {"this_property": ["r²SCAN+SOC single point with band energies (16 atoms, 48 k-points, with a search for the band edges over many further k-points): 24 s on 16 vCPUs (AMD EPYC)."]}}